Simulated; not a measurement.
{"formula": "VW3", "space_group": "Fm-3m", "property": "surface energy and work function", "of": {"face": "(1 1 0)", "termination": "VW3, with VW3 at 2.21 Å beneath it as cut"}, "method": {"name": "r²SCAN on a slab", "program": "dft", "known_error": "In our r²SCAN tests, work functions were 0.2 eV too low on average and up to 0.7 (37 faces of 16 crystals), and five elements' mean surface energies within 21% of measurement; compounds' are untested."}, "notes": ["The surface stress is rough: in our test on one face of a metal, it went from 0.8 to 1.9 N/m with the mesh and the thickness.", "The cut breaks 29.0 V–W (2.70 to 3.12 Å) and 29.0 W–W (2.70 to 3.12 Å) bonds per nm², for the two new faces together.", "The slab is bare and stoichiometric. A learned potential (PET-OMat) chose its cut and starting positions, from which r²SCAN relaxed it. A reconstruction may have been missed, and no other thickness was tried.", "The values leave out spin–orbit coupling."], "values": {"surface_energy_J_per_m2": 3.44, "work_function_eV": 4.8, "tensile_surface_stress_averaged_over_directions_N_per_m": 4.3, "outer_atoms_move_out_from_slab_middle_A": {"V": -0.07, "W": -0.06}}, "structure": {"cell": {"a": 6.244}, "sites": [["V", "4a", 0, 0, 0], ["W", "4b", 0.5, 0.5, 0.5], ["W", "8c", 0.25, 0.25, 0.25]], "relaxed_in": "r²SCAN", "starting_structure": "a calculated one from the Open Quantum Materials Database", "slab": {"atoms": 28, "thickness_A": 15.5, "surface_cell": {"a": 4.42, "b": 6.24, "gamma": 90.0}}}, "ground_state": {"method": "r²SCAN", "program": "dft", "energy_above_hull_meV_per_atom": 0, "magnetic_order": "none"}, "run_times": {"this_property": ["The learned potential PET-OMat, first guess at the structure, which DFT may not use (4 atoms): 4 s on 4 vCPUs (AMD EPYC).", "The learned potential PET-OMat, screening and relaxations of candidate slabs, 3 runs (at most 112 atoms): from 22 s (1 face) to 41 s (8 faces) on 16 vCPUs, summing to 88 s.", "r²SCAN relaxation in a fixed cell (28 atoms, 54 k-points, cell with vacuum, 5 steps): 86 s on 4 vCPUs (Intel Xeon 6975P-C).", "r²SCAN single point, 3 runs: from 16 s (4 atoms, 3,042 k-points) to 1.7 min (28 atoms, 117 k-points, cell with vacuum) on 4 vCPUs (Intel Xeon 6975P-C), summing to 2.6 min.", "r²SCAN relaxation in a fixed cell, 4 runs (cell with vacuum): from 23 s (16 atoms, 81 k-points, 6 steps) to 78 s (40 atoms, 36 k-points, 7 steps) on 16 vCPUs, summing to 3.0 min.", "r²SCAN single point, 5 runs: from 29 s (20 atoms, 169 k-points, cell with vacuum) to 88 s (32 atoms, 104 k-points, cell with vacuum) on 16 vCPUs (Intel Xeon), summing to 4.6 min.", "r²SCAN single point, 2 runs: 51 s (4 atoms, 3,549 k-points) and 83 s (8 atoms, 1,701 k-points) on 4 vCPUs (Intel Xeon).", "Together these used 2.9 vCPU-hours.", "These runs were for 5 cuts of its faces together."]}}